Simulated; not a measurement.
{"material": "amorphous C₄₃Si₃₁H₂₆ at 1.889 g/cm³", "nominal_atomic_percent": {"C": 43.0, "H": 26.0, "Si": 31.0}, "how_its_cells_were_made": "Learned potentials (NEPs) cooled 6 melts of about 123 atoms (starting temperature 3200 to 3900 K) at 7 to 8.5 K/ps, at the stated density. Of several coolings of each, the amorphous one of lowest energy was annealed by the learned potential PET-MAD. The amorphous ones were 6 from the NEP fitted to PBEsol. VASP, in r²SCAN+rVV10 without spin, then relaxed each glass's atoms at 0 K. Springs hindered gas molecules from forming while it was hot. The density is an input. So fast a quench leaves far more dangling bonds than a real film has, and the composition may really crystallise or unmix.", "cell": "Number 3 of 6. One cell's values scatter about the glass's.", "atoms_in_the_cell": {"C": 52, "H": 32, "Si": 38}, "structure": {"method": "A learned potential's quench, last relaxed in r²SCAN+rVV10 by our DFT code.", "cubic_cell_side_angstrom": 11.487, "positions_angstrom": {"C": [[9.75, 7.62, 4.71], [2.82, 4.86, 5.97], [4.93, 9.97, 4.66], [7.49, 7.8, 2.61], [4.39, 10.43, 1.1], [10.31, 9.07, 2.23], [2.77, 11.47, 4.93], [9.02, 1.35, 5.37], [8.2, 1.82, 4.23], [0.81, 6.7, 1.84], [3.09, 6.27, 8.81], [4.79, 8.47, 9.81], [11.42, 4.7, 4.72], [5.45, 5.3, 10.42], [8.57, 5.15, 3.81], [5.15, 0.08, 0.25], [2.62, 4.33, 0.07], [11.26, 3.79, 11.08], [2.53, 9.96, 10.26], [11.23, 5.92, 2.21], [0.95, 8.83, 4.38], [11.42, 2.25, 0.24], [11.36, 6.94, 6.99], [1.48, 2.5, 9.29], [1.9, 4.77, 7.2], [10.97, 0.62, 9.19], [2.16, 5.11, 8.53], [3.24, 1.5, 1.91], [4.38, 2.49, 9.92], [10.45, 3.66, 7.46], [4.72, 2.77, 4.31], [10.46, 10.04, 6.48], [3.62, 7.18, 0.49], [8.28, 10.36, 4.17], [9.25, 3.41, 1.68], [2.81, 4.62, 2.73], [3.86, 10.61, 5.72], [3.47, 1.96, 6.93], [0.29, 1.36, 6.68], [2.42, 11.46, 10.77], [9.29, 0.27, 1.53], [6.3, 0.63, 6.03], [3.41, 9.43, 6.75], [6.1, 0.64, 2.83], [1.81, 2.5, 4.38], [1.28, 10.35, 2.04], [11.22, 0.19, 3.89], [5.47, 5.68, 3.6], [4.75, 11.26, 8.67], [10.68, 3.32, 4.42], [5.33, 3.38, 1.3], [0.5, 2.67, 1.71]], "H": [[9.01, 7.29, 5.46], [3.76, 6.43, 7.94], [5.88, 4.97, 9.47], [1.55, 9.46, 10.2], [6.38, 3.66, 1.19], [6.26, 5.55, 11.1], [2.4, 9.09, 6.52], [4.73, 8.9, 4.6], [10.39, 3.86, 10.42], [5.34, 5.62, 4.69], [10.01, 0.39, 9.64], [3.37, 5.81, 5.88], [6.56, 8.38, 2.64], [8.87, 11.06, 0.79], [4.59, 7.08, 1.02], [2.42, 7.14, 8.76], [7.75, 7.67, 1.55], [9.53, 4.03, 7.91], [8.74, 1.94, 10.89], [0.63, 7.19, 7.74], [10.4, 7.04, 7.52], [5.36, 3.99, 6.73], [5.8, 11.03, 8.87], [6.17, 11.27, 11.48], [9.57, 9.69, 7.04], [4.85, 6.52, 3.27], [7.14, 1.08, 6.58], [8.45, 4.01, 1.25], [1.35, 10.63, 7.81], [5.87, 8.57, 9.68], [4.05, 8.57, 6.52], [10.0, 8.86, 1.19]], "Si": [[5.1, 1.53, 1.47], [1.34, 10.55, 4.0], [9.58, 1.89, 0.64], [10.86, 10.85, 2.24], [10.34, 2.43, 6.01], [0.07, 5.02, 6.63], [2.45, 5.87, 1.25], [3.15, 2.55, 8.63], [9.8, 11.17, 5.09], [4.17, 3.44, 6.01], [3.81, 9.01, 11.39], [4.66, 0.45, 6.92], [7.24, 6.11, 3.34], [0.89, 1.11, 10.4], [11.49, 11.22, 7.56], [8.01, 0.34, 2.99], [11.46, 2.26, 8.27], [4.26, 6.7, 10.23], [11.19, 8.37, 5.63], [4.18, 0.71, 10.23], [2.28, 3.17, 1.56], [4.62, 4.12, 2.94], [6.25, 1.66, 4.44], [3.27, 1.58, 3.78], [1.84, 4.37, 4.36], [1.93, 1.44, 5.9], [3.77, 9.68, 8.72], [6.73, 10.37, 5.38], [10.93, 4.22, 1.39], [0.62, 8.52, 2.59], [10.23, 5.99, 3.86], [9.01, 3.41, 3.55], [5.02, 10.65, 2.87], [2.6, 11.32, 1.17], [1.41, 4.13, 10.15], [8.94, 8.73, 3.44], [0.23, 2.02, 3.51], [4.44, 3.84, 11.13]]}}, "density": {"method": "It's an input.", "g_per_cm3": 1.89}, "pressure": {"method": "The static pressure at that density, in r²SCAN+rVV10 by our DFT code.", "known_error": "It was within 1.5 GPa of VASP's in 19 films. It depends on the quench, and isn't a prediction of a deposited film's stress.", "gpa": -3.6}, "thermal_conductivity": {"method": "Calculated by the harmonic theory of Allen and Feldman, in r²SCAN+rVV10 without spin, by our plane-wave PAW DFT code. That relaxed the cell's atoms again at its volume, to 0.003 eV/Å, and found its force constants by perturbation theory, at 500 eV and the k-point (¼, ¼, ¼). They were interpolated to 4×4×4 wavevectors. The long-ranged forces of the Born charges are left out in this cell, where the filled and empty levels at that k-point, which may be a defect's, lie within 0.5 eV, and the levels there are smeared by 0.05 eV. A mode's diffusivity sums its couplings to the others by the heat flux, and we gave that sum's delta function a Gaussian's standard deviation of 1.8 meV, which is four spacings of the lower half of the modes. The modes have Bose–Einstein statistics, and the structure is frozen at every temperature. Anharmonicity, the long free paths of sound waves, any electrons' heat and a film's interfaces are left out.", "known_error": "It failed its check, and can read far too low. For 17 films of silicon nitride, silicon and carbon at room temperature, it gave a median 0.7 of the measured value, and 0.4 to 1.0 for eight in ten. It told them apart no better than one constant does. Hydrogenated silicon came out at a third of the measured value, and a bulk diamond-like carbon at under a tenth. Three carbon films read 0.8 to 1.5 at room temperature, and 0.4 to 0.9 at 100 K.", "cautions": ["Some of these results are doubtful; see the notes after them."], "at_300_k_w_per_m_k": 0.692, "along_x_y_and_z_at_300_k_w_per_m_k": [0.515, 0.77, 0.791], "by_temperature_w_per_m_k": {"100 K": 0.292, "150 K": 0.444, "200 K": 0.555, "250 K": 0.635, "300 K": 0.692, "400 K": 0.765, "500 K": 0.807, "600 K": 0.833}, "notes_on_the_results": {"cautions": ["In this cell, halving or doubling the Gaussian changes the value at 100 K by 14%."]}}, "run_times": ["r²SCAN+rVV10 relaxation, perturbation theory and Allen–Feldman sums in our DFT code (122 atoms): 817 s on 16 vCPUs (AMD EPYC)."]}